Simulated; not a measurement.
{"step": "AlH3(N(CH3)3)* → AlH2(N(CH3)3)* + H*", "covered_by": "Me-amd*, 4 in the cell, or 2.2 a nm²", "abbreviations": {"Me-amd": "N,N'-dimethylacetamidinate, C4H9N2"}, "face": "θ-CuAl₂(001)", "about": "Part of a network of reactions for the thermal atomic layer deposition of CuAl2 on itself. The slab was cut from the crystal at rev-vdW-DF2's lattice (a = 6.044, c = 4.870 Å), and is 7.1 Å thick, with its lowest 55% of atoms held and Al outermost. In rev-vdW-DF2 it had the lowest surface energy of 29 endings of 9 low-index faces that aren't polar, each in its smallest cell, at chemical potentials midway between those of the film's equilibria with its two neighbouring solids. In rev-vdW-DF2's tests of this slab with Cl, CO and an adatom, a finer k-mesh than the energies' moved an energy of adsorption by up to 0.07 eV (5.8%), a wider cell (where the site was the same) by 0.02 eV (1.8%), and more held layers by 0.10 eV (8.0%), where the percentages are of those energies' mean size. The film is taken to be this form of the crystal, though it may grow in another, or be amorphous.", "method": "Plane-wave PAW DFT in our DFT code. rev-vdW-DF2 made the structures and vibrations, from starts that learned potentials proposed, and r²SCAN+rVV10, optB88-vdW and RPBE are single points on those structures. optB88-vdW is close kin to rev-vdW-DF2, so their agreement shows little. RPBE has no dispersion, so it binds large fragments too weakly, to the slab and to each other. A star marks what is adsorbed. Energies are electronic, with no zero-point energy unless they say so. PET-MAD ran with D3 dispersion. The slab is Al80Cu30, with its lowest 60 atoms held, in a cell of 1.83 nm² by 25 Å, with a dipole correction. Its k-mesh is 2×2 shifted for structures and 3×3 for energies, which are extrapolated from a Gaussian smearing of 0.2 eV. Each energy had a search for lower electronic states. rev-vdW-DF2's also tested for a magnet, and the other methods have spin only where it found one. In a bond or a structure the slab's atoms are marked (s) and the layer's (l), and z is from the slab's highest atom under the layer alone. Atoms count as bonded within 1.22 times the sum of their covalent radii plus 0.1 Å, and hollows of different stacking aren't told apart. Wavenumbers are with the slab held still, so by the reduced mass the stretch of a bond to one of its atoms is too low, by up to about half where that atom is much the lighter. The layer is held still too, so the stretch of a heavy atom's bond to one of its light atoms can be several times too low. The layer's copies are spectators, and whatever the equation names is added to them. Every structure has that same count, which stay whole on the slab but are arranged anew, and its energy is taken against the layer alone, as its own search arranged it, which needn't be the lowest way. What is added can squeeze the spectators into the rest of a small cell, which can cost more than on a wide face at this coverage. Only a metal atom that is added, bare or in a complex, may bond to spectators, and not if one of its ligands is their like. Any other bond to one counts as another species, and so as another step. Whether such a layer would form, or last at a process's temperature, isn't tested here. Each reactant and product is at its lowest found, in a cell of its own with the whole layer. But AlH3(N(CH3)3)* was sought by landing the free molecule, so a lower form may lie behind a barrier. A path may pass through such a form, and the values still count from the given one.", "the_layer_alone_in_rev-vdW-DF2": {"copies_by_their_bonds": {"N to 1 Al (×2)": 4}}, "search": "The learned potential PET-MAD began 18 scans and 40 guesses with the bonds half made, tried tops in 64 further arrangements of the spectators, and refined the lowest. DFT tried 3 of its lowest paths, and a lower one may exist. Moves between sites, of the spectators too, are taken to be faster than the step.", "known_errors": ["Against 15 barriers of small molecules on Ru, Rh, Ir and NiAl, derived from measurements (three are those of functionals that match molecular beams, one of them RPBE), the mean absolute error was 0.41 eV (46% of the mean size) in rev-vdW-DF2, 0.50 (55%) in r²SCAN+rVV10, 0.35 (39%) in optB88-vdW and 0.16 (18%) in RPBE. On average rev-vdW-DF2 put the 7 from the gas 0.56 eV (77%) too low, the 5 splittings on the surface 0.29 eV (31%) too low and the 3 recombinations 0.28 eV (22%) too high. In rev-vdW-DF2, 29 differences between them of over 0.2 eV (0.87 on average) were 58% off, and 86% had the right sign. So rev-vdW-DF2 missed our pass mark (0.2 eV and 25%, with differences under 50% off and 85% right in sign). RPBE met it. Trends between faces are barely tested. No measured case had a halogen, a precursor or a large ligand, or was on Mo or a silicide.", "In all 26 whole reactions that were checked against tabulated enthalpies (of metal halides, carbonyls and RuO₄), all four methods put the way from the gaseous precursor to the film too far uphill, by a mean 1.6 to 1.9 eV a molecule (47% to 57% of the mean size). Their spread doesn't show this error, and how it's shared among the steps is unknown.", "That check is of clean faces. Among spectators only two values were checked, water's binding among O on Ru and CO's barrier to burning among O on Rh (with 0.44 of a layer, against the measured 0.5), and the mean absolute error was 0.18 eV (20% of the mean size) in rev-vdW-DF2, 0.33 (37%) in r²SCAN+rVV10, 0.18 (21%) in optB88-vdW and 0.27 (30%) in RPBE. These are too few for a pass.", "A lower arrangement may exist. A fragment that is no step's reactant has seldom had such a start.", "Of 161 random states and tops on covered faces, a search twice as long from another seed found one lower by over 0.1 eV for 29 (18%), by 1.12 eV at most, and only a higher one for 25. It found one for 1 of the 2 that had none.", "In 14 random cases with no spin in the narrower cells, VASP's r²SCAN+rVV10 gave the saddles' heights over their two ends within 0.008 eV of this program's on average (1.0% of their mean size), and 0.04 eV at worst."], "outcome": "The top is a saddle that was converged on DFT's forces, with a negative curvature along its mode. DFT relaxations from its two sides gave the structures before and after it. Those could stop at 0.05 eV/Å, so either may be a shelf and no true minimum.", "top_above_the_reactants_eV": {"covered": {"r²SCAN+rVV10": 0.69, "optB88-vdW": 1.0, "RPBE": 0.44}, "clean": {"rev-vdW-DF2": 0.65, "r²SCAN+rVV10": 0.64, "optB88-vdW": 0.69, "RPBE": 0.66}}, "top_above_the_free_molecule_eV": {"covered": {"r²SCAN+rVV10": -0.58, "optB88-vdW": -0.25, "RPBE": 1.16, "signs": "differ, but only by RPBE's"}, "clean": {"rev-vdW-DF2": -1.1, "r²SCAN+rVV10": -1.36, "optB88-vdW": -1.04, "RPBE": -0.39}}, "rise_of_the_top_from_the_clean_face_eV": {"r²SCAN+rVV10": 0.78, "optB88-vdW": 0.79, "RPBE": 1.54, "signs": "agree"}, "entrance": "PET-MAD pressed the molecule through the layer onto the slab and lifted it off in several ways, and DFT relaxed only the highest point of the lowest one or two, with the height of its centre held and springs that keep its bonds from stretching far, which can raise it. A point whose layer then moved by over 0.8 Å is passed over, so the easiest way in may be lower. It lay 3.1 Å from the slab, and at -0.12 eV against the free molecule in rev-vdW-DF2. So no clear barrier over the gas was seen, but the potential may hide one further in. The layer moved by up to 0.8 Å in that relaxation, so a point further in may lie higher.", "rates": {"about": "By transition-state theory, at kT/h over the highest in free energy of the top and the two sides, with no tunnelling, diffusion or count of equivalent paths. Where two fragments meet, a constant is per site, and is to be multiplied by both coverages. The adsorbate's atoms vibrate harmonically on a rigid slab, with imaginary modes and those under 50 cm⁻¹ raised to that, which understates the entropy of what is loosely bound. They leave out the layer's own vibrations and the entropy of its arrangements. The products apart have no energy here, so no rise to them is counted.", "°C": [200, 300, 400], "forward": {"rev-vdW-DF2_zero_point_change_to_the_top_eV": -0.09, "rev-vdW-DF2_prefactor_over_the_top_at_300_°C_per_s": "2.3e+13", "log10_rate_constant_per_s": {"rev-vdW-DF2": [5.1, 6.6, 7.7], "r²SCAN+rVV10": [6.9, 8.1, 8.9], "optB88-vdW": [3.6, 5.4, 6.6], "RPBE": [9.6, 10.3, 10.9], "range": [6.0, 4.9, 4.3], "range_without_RPBE": [3.3, 2.7, 2.3]}}, "from_the_gas": {"about": "Of an ideal gas that is trapped at every collision, and then either leaves or takes this step, on 15 sites a nm². It assumes a free way to where the path begins, which may be a ready hole in the layer, so the real chance may be orders of magnitude lower.", "collisions_per_site_and_s_at_10_Pa": [8600.0, 7800.0, 7200.0], "log10_chance_per_collision_if_the_way_in_is_free": {"rev-vdW-DF2": [-1.1, -1.6, -1.9], "r²SCAN+rVV10": [0.0, 0.0, -0.2], "optB88-vdW": [-1.5, -1.9, -2.1], "RPBE": [-16.4, -14.2, -12.7], "range": [16.4, 14.2, 12.5], "range_without_RPBE": [1.5, 1.9, 1.9]}}}, "in_rev-vdW-DF2": {"apart": {"AlH3(N(CH3)3)*": "Al to 4 Al and 1 Cu; H to 1 Al (×3)", "H*": "H to 1 Al"}, "along_the_path": {"before": {"eV_against_the_top_on_the_structures_mesh": -0.63, "parting_Al1–H17_Å": 1.8, "bonded": "Al to 4 Al and 1 Cu; H to 1 Al (×3)"}, "top": {"eV_against_the_top_on_the_structures_mesh": 0.0, "parting_Al1–H17_Å": 2.8, "bonded": "Al to 4 Al and 1 Cu; H to 1 Al (×3)"}, "after": {"eV_against_the_top_on_the_structures_mesh": -0.25, "parting_Al1–H17_Å": 3.29, "bonded": "Al to 4 Al and 1 Cu; H to 1 Al (×2); H to 2 Al"}}, "at_the_top": {"bonds_to_the_slab_Å": {"Al1–Cu(s)": [2.55], "Al1–Al(s)": [2.66, 2.75, 2.76, 2.78], "H15–Al(s)": [1.79], "H16–Al(s)": [1.78], "H17–Al(s)": [1.78]}, "own_bonds_Å": {"Al1–N6": 2.19, "C2–N6": 1.47, "N6–C7": 1.48, "N6–C11": 1.48, "Al1–H15": 1.76, "Al1–H16": 1.8}, "bader_charge_e": -1.18, "bader_charges_e": {"Al1": 1.37, "C2": 0.3, "N6": -1.1, "C11": 0.29}, "work_function_eV": {"the_layer_alone": 2.29, "with_it": 1.9}, "wavenumbers_cm-1": "317i 50 59 70 104 150 169 232 240 257 282 287 294 412 419 439 484 576 694 793 994 997 1034 1036 1073 1075 1135 1138 1180 1195 1231 1236 1246 1380 1381 1412 1418 1423 1425 1437 1445 1450 2888 2895 2903 2987 2990 2996 3016 3026 3031", "to_the_nearest_spectators_Å": ["H17–H(l) 2.32", "H3–H(l) 2.49", "H4–H(l) 2.67"], "structure_Å": "Al1 0.00 0.00 1.22; C2 1.02 -0.14 4.06; H3 1.94 0.26 3.62; H4 1.02 -1.23 3.92; H5 0.99 0.10 5.14; N6 -0.15 0.44 3.36; C7 -0.15 1.91 3.51; H8 -0.22 2.19 4.58; H9 0.77 2.31 3.07; H10 -1.00 2.32 2.95; C11 -1.40 -0.14 3.89; H12 -2.25 0.24 3.30; H13 -1.37 -1.23 3.79; H14 -1.53 0.14 4.96; H15 1.49 -0.93 1.40; H16 -0.85 -1.57 1.48; H17 -2.72 -0.45 0.72; Cu(s) -0.10 -0.13 -1.32; Al(s) -1.95 1.29 -0.22; Al(s) 1.35 1.79 -0.21; Al(s) -1.36 -1.99 -0.17; Al(s) 1.72 -1.55 -0.27; Al(s) -3.93 -0.96 -0.49; H(l) -3.73 1.42 1.64; H(l) 3.49 2.08 2.93; H(l) 3.28 -2.61 4.29"}}, "notes": ["Some of the clean face's values are from a cell of another width.", "In RPBE the reactant lies above the free molecule at this structure, so barriers and rates from that state mean little there."], "run_times": ["a search for a fragment's layers with the learned potential PET-MAD (230 atoms): 6,052 s on 16 vCPUs (AMD EPYC).", "anneals by molecular dynamics, and relaxations with a learned potential, and not DFT (170 atoms): 183 s on one shared H100.", "relaxations with a learned potential, and not DFT (170 atoms): 3 s on one shared H100.", "rev-vdW-DF2 relaxation of a slab in our DFT code, 5 runs (170 atoms): 210 to 326 s each on 16 vCPUs (AMD EPYC, Intel Xeon).", "rev-vdW-DF2 single point on a slab in our DFT code, with a search for lower electronic states, 4 runs (170 to 187 atoms): 59 to 435 s each on 16 vCPUs (AMD EPYC, Intel Xeon).", "a search for a fragment's poses with the learned potential PET-MAD (127 atoms): 2,120 s on 16 vCPUs (Intel Xeon).", "a search for a step's saddles with the learned potential PET-MAD, 2 runs (127 to 187 atoms): 2,092 to 3,079 s each on 16 vCPUs (AMD EPYC).", "a search for a fragment's poses among spectators with the learned potential PET-MAD (187 atoms): 3,485 s on 16 vCPUs (Intel Xeon).", "rev-vdW-DF2 search for a saddle and its ends in our DFT code, with the learned potential PET-MAD choosing the steps (187 atoms): 1,520 s on 16 vCPUs (AMD EPYC).", "r²SCAN+rVV10 single point on a slab in our DFT code, with a search for lower electronic states, 2 runs (170 to 187 atoms): 474 to 817 s each on 16 vCPUs (Intel Xeon).", "optB88-vdW single point on a slab in our DFT code, with a search for lower electronic states, 2 runs (170 to 187 atoms): 120 to 125 s each on 16 vCPUs (Intel Xeon).", "RPBE single point on a slab in our DFT code, with a search for lower electronic states, 2 runs (170 to 187 atoms): 101 to 129 s each on 16 vCPUs (Intel Xeon).", "rev-vdW-DF2 force constants of an adsorbate by finite differences in our DFT code, 3 runs (187 atoms): 656 to 1,586 s each on 16 vCPUs (AMD EPYC, Intel Xeon)."]}